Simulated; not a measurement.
{"formula": "RhPd2Pt5", "space_group": "Fmmm", "property": "magnetic moments under pressure", "method": {"name": "r²SCAN, from cells of slightly less and more volume with the shape and atoms relaxed, at 0 K", "program": "dft", "known_error": "In our tests of r²SCAN on three strongly magnetic metals, the net moment's fall with pressure was within 12% of the measured one in two of them, but three times too small in YFe₂, and in 29 crystals whose d ln m/d ln V was 1 or more, another meta-GGA found no magnetic order in half, and typically differed by a factor of two in the rest."}, "notes": ["The values leave out spin–orbit coupling.", "The remaining notes are on the crystal's structure and ground state.", "The magnetic orders were compared without spin–orbit coupling, which is strong on Rh, and can change which is lowest.", "r²SCAN can give a metal moments that are too large, or that the real one lacks, and can choose the wrong order."], "values": {"log_moment_slope_with_log_volume": 3.03, "hydrostatic_bulk_modulus_GPa": 237}, "structure": {"cell": {"a": 5.536, "b": 7.864, "c": 11.076}, "sites": [["Rh", "4a", 0, 0, 0], ["Pd", "8i", 0, 0, 0.2491], ["Pt", "4b", 0, 0, 0.5], ["Pt", "16j", 0.25, 0.25, 0.124]], "relaxed_in": "r²SCAN", "starting_structure": "a calculated one from the Alexandria database"}, "ground_state": {"method": "r²SCAN", "program": "dft", "energy_above_hull_meV_per_atom": 6, "magnetic_order": "ferromagnetic"}, "notes_on_the_results": {"notes": ["With 2% less and more volume (steps of 0.02 in ln V), and the shape and atoms relaxed, in the same magnetic order, the pressure changes by +5.00 and −4.49 GPa, which is a bulk modulus of 237 GPa. Each 1% of volume changes a by 0.30%, b by 0.38% and c by 0.32%.", "The integral of the spin density's size, which is 0.55 μB per atom, changes by −6.46% when squeezed and by +5.66% when stretched, so d ln m/d ln V is 3.03. The net moment changes by −0.255 and +0.221 μB per formula unit."]}, "run_times": {"this_property": ["r²SCAN relaxation in a fixed cell, 8 runs (8 atoms, 800 k-points, spin-polarised): from 11 s (1 step) to 54 s (3 steps) on 16 vCPUs, summing to 3.7 min."]}}